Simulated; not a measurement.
{"formula": "NiO2", "space_group": "P-3m1", "property": "lattice thermal conductivity", "of": {"temperature_K": 300}, "method": {"name": "the phonons' Boltzmann equation with three-phonon, four-phonon and isotope scattering, and wave-like tunnelling between branches, on forces from r²SCAN+U+rVV10", "program": "The DFT code, phono3py 4.13 and FourPhonon 1.3, with our own scripts for the force constants", "known_error": "In our test of r²SCAN+rVV10 near 300 K on 14 crystals of layers or chains, and none of molecules, it was typically a factor of 1.4 from the measured value, and mostly too high."}, "notes": ["The conductivity is a mean over directions, for the perfect lattice as it is at 0 K, whether or not that survives to this temperature.", "The force constants were fitted to the forces in 96 randomly displaced supercells, with Born charges found by perturbation theory with r²SCAN+U.", "Across weak bonds the value is the least sure: in three layered crystals, other random supercells moved it by 11 to 24%, and the ratio of the best direction to the worst by up to 37%.", "The strongest bonds set the cubic forces' share, which says little of a loosely held atom.", "The carriers' medians are weighted by the heat that each mode carries, and that of the free path needn't be the product of the other two. These medians follow whichever modes still carry the heat, so more scattering can raise them.", "The carriers' speed along a direction is only its part that way, and the figures that name no direction are of the mean.", "Branches are counted from the lowest at each wavevector.", "The phonons' mesh has 5,733 wavevectors, and a listed mode's share of the heat is that of all its equivalent wavevectors together. The modes nearest Γ also stand for the longer waves that the mesh misses, so their shares, and those of the lowest frequencies, depend on the mesh.", "The grains' walls are taken to scatter every phonon. The values by axis within one grain have the bulk crystal's tunnelling.", "Wavevectors q are in the reciprocal axes of the conventional cell.", "The remaining notes are on the crystal's structure and ground state.", "In a compound of low-spin Fe, Co or Ni without moments, the gap in r²SCAN+U+rVV10 can be too wide as well as too narrow."], "caution": "Some of these results are doubtful; see the notes after them.", "values": {"conductivity_W_per_m_K": 280, "conductivity_by_axis_W_per_m_K": {"a": 420, "b": 420, "c": 5.4}, "isotopically_pure_conductivity_W_per_m_K": 340, "conductivity_in_100_nm_grains_W_per_m_K": 96, "conductivity_by_axis_within_one_100_nm_grain_W_per_m_K": {"a": 140, "b": 140, "c": 2.3}, "frequency_below_which_heat_is_carried_in_100_nm_grains_cm-1": {"50%": 204, "90%": 386}, "percent_of_heat_by_the_lowest_three_branches_in_100_nm_grains": 94, "lattice_thermal_diffusivity_mm2_per_s": 100, "isochoric_heat_capacity_MJ_per_m3_K": 2.78, "heat_carriers": {"median_free_path_nm": 200, "median_speed_km_per_s": 5.4, "median_lifetime_ps": 27, "percent_of_heat_capacity_that_carries_half_the_heat": 7.6}, "heat_carriers_along_the_best_direction": {"median_speed_km_per_s": 4.5, "median_lifetime_ps": 27, "percent_of_heat_capacity_that_carries_half_the_heat": 4.7}, "heat_carriers_along_the_worst_direction": {"median_speed_km_per_s": 1.5, "median_lifetime_ps": 31, "percent_of_heat_capacity_that_carries_half_the_heat": 0.41}, "frequency_below_which_heat_is_carried_cm-1": {"50%": 170, "90%": 321}, "percent_of_heat_by_frequency_cm-1": {"0 to 50": 4, "50 to 100": 15, "100 to 150": 19, "150 to 200": 23, "200 to 250": 17, "250 to 300": 9, "300 to 350": 4, "350 to 400": 3, "over 400": 4}, "percent_of_heat_by_branch": {"1": 27, "2": 35, "3": 35, "4": 1, "5": 1, "6": 0, "7 to 9": 1}, "modes_that_carry_the_most_heat": [{"branch": 3, "at": "q = (1/21, 0, 0)", "equivalent_wavevectors": 6, "frequency_cm-1": 58, "speed_km_per_s": 8.7, "lifetime_ps": 190, "percent_of_heat": 2.0}, {"branch": 3, "at": "q = (1/21, 0, 1/13)", "equivalent_wavevectors": 6, "frequency_cm-1": 58, "speed_km_per_s": 8.6, "lifetime_ps": 190, "percent_of_heat": 1.7}, {"branch": 3, "at": "q = (0, 1/21, 1/13)", "equivalent_wavevectors": 6, "frequency_cm-1": 60, "speed_km_per_s": 8.6, "lifetime_ps": 140, "percent_of_heat": 1.2}, {"branch": 2, "at": "q = (1/21, 0, 0)", "equivalent_wavevectors": 6, "frequency_cm-1": 36, "speed_km_per_s": 5.5, "lifetime_ps": 220, "percent_of_heat": 0.9}, {"branch": 3, "at": "q = (1/21, 1/21, 1/13)", "equivalent_wavevectors": 12, "frequency_cm-1": 101, "speed_km_per_s": 8.5, "lifetime_ps": 65, "percent_of_heat": 0.9}, {"branch": 2, "at": "q = (0, 1/21, 1/13)", "equivalent_wavevectors": 6, "frequency_cm-1": 36, "speed_km_per_s": 5.2, "lifetime_ps": 270, "percent_of_heat": 0.9}, {"branch": 3, "at": "q = (1/21, 0, 2/13)", "equivalent_wavevectors": 6, "frequency_cm-1": 60, "speed_km_per_s": 8.1, "lifetime_ps": 140, "percent_of_heat": 0.8}, {"branch": 3, "at": "q = (1/21, 1/21, 2/13)", "equivalent_wavevectors": 12, "frequency_cm-1": 102, "speed_km_per_s": 8.3, "lifetime_ps": 55, "percent_of_heat": 0.7}], "heat_capacity_weighted_anharmonic_linewidth_percent_of_frequency": 0.17, "cubic_forces_at_classical_thermal_displacements_percent_of_harmonic": 12, "four_phonon_percent_of_heat_carrying_phonons_scattering": 3, "tunnelling_percent_of_conductivity": 0}, "structure": {"cell": {"a": 2.77, "c": 4.35}, "sites": [["Ni", "1a", 0, 0, 0], ["O", "2d", "1/3", "2/3", 0.2171]], "relaxed_in": "r²SCAN+U+rVV10 (U = 2.4 eV on Ni)", "starting_structure": "a calculated one from the Materials Project"}, "ground_state": {"method": "r²SCAN+U+rVV10", "program": "dft", "energy_above_hull_meV_per_atom": 156, "magnetic_order": "none"}, "notes_on_the_results": {"notes": ["The conductivity would be 6% higher without four-phonon scattering, and 29% lower in the relaxation-time approximation.", "Our own correction for the longest sound waves, which phono3py's mesh samples poorly, gives 3% of the conductivity.", "By the fitted force constants, the lowest optical mode at Γ is 544 cm⁻¹, moving the atoms mostly perpendicular to c, with 100% of its kinetic energy on O; and the lowest mode of the waves that double the cell, at A, is 38 cm⁻¹, moving the atoms mostly perpendicular to c, with 66% of its kinetic energy on Ni and 34% on O. Under 40 cm⁻¹ the fit can be off by tens of cm⁻¹, and can hide a weak instability.", "A separate calculation of its harmonic spectrum, by frozen waves, found no imaginary mode at its own wavevectors."]}, "run_times": {"this_property": ["Drawing of randomly displaced supercells: 1 s on 4 vCPUs (AMD EPYC).", "r²SCAN+U+rVV10 single point, 20 runs: from 6 s (30 atoms, 24 k-points) to 13 s (30 atoms, 3×3×3 k-mesh) on 16 vCPUs (AMD EPYC), summing to 3.0 min.", "r²SCAN+U+rVV10 single point, 80 runs: from 11 s (18 atoms, 36 k-points) to 22 s (27 atoms, 24 k-points) on 4 vCPUs (AMD EPYC), summing to 21 min.", "r²SCAN+U DFPT permittivity and Born charges with their ground state (3 atoms, 600 k-points, 600-point k-mesh for the field's response in a reduced basis, 1,568-point k-mesh for the sum of the electric susceptibility): 62 s on 4 vCPUs (AMD EPYC).", "phono3py and FourPhonon, phonon Boltzmann transport with three-phonon scattering and randomly sampled four-phonon processes, after a fit of force constants to given forces (3 atoms, 5,733 three-phonon q-points): 6.6 min on 16 vCPUs (AMD EPYC).", "Together these used 4.0 vCPU-hours."]}}